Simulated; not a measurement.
{"formula": "MnSeF", "space_group": "P3m1", "property": "band gap", "method": {"name": "HSE06, without phonons or spin–orbit coupling", "program": "dft", "known_error": "In our tests HSE06 and r²SCAN disagreed on which magnets are half-metals, as on Co₂MnSi and Co₂FeSi, and we have no test of one spin's gap against measurement."}, "notes": ["HSE06 exaggerates a metal's splitting of the spins, and can make a half-metal of one that really has no such gap, or no moments.", "The calculation keeps the crystal's symmetry, so it could miss a gap that needs orbitals or charges to order, or atoms to pair.", "The remaining notes are on the crystal's structure and ground state.", "Without a U, r²SCAN+rVV10 can turn an insulating oxide or halide with moments into a metal.", "r²SCAN+rVV10 can give a metal moments that are too large, or that the real one lacks, and can choose the wrong order.", "r²SCAN's large moments on Mn made several metals' volumes over 5% too large in our tests."], "caution": "The crystal's structure or ground state is in some doubt; see the notes after the results.", "structure": {"cell": {"a": 3.376, "c": 5.306}, "sites": [["Mn", "1a", 0, 0, 0], ["Se", "1b", "1/3", "2/3", 0.2966], ["F", "1c", "2/3", "1/3", 0.8244]], "relaxed_in": "r²SCAN+rVV10", "starting_structure": "a calculated one from the Alexandria database"}, "values": {"band_gap_eV": 0.0, "gap_of_one_spin_eV": 3.2}, "ground_state": {"method": "r²SCAN+rVV10", "program": "dft", "energy_above_hull_meV_per_atom": 226, "band_gap_eV": 0.0, "magnetic_order": "ferromagnetic", "kind_of_order_is_decided_in_this_method": false}, "notes_on_the_results": {"notes": ["It is a half-metal in HSE06: the minority spin has a gap of 3.20 eV, with the Fermi level about 0.4 eV above the gap's lower edge.", "In r²SCAN+rVV10 it is a half-metal too.", "The remaining notes are on the crystal's structure and ground state.", "The magnetic order is undecided, since the lowest states are too close to rank with confidence.", "The Mn ions lie on a symmetry axis and, by a rough count from the net moment, may have their d level partly filled, and no run started from a Jahn–Teller distortion that alternates from ion to ion. So r²SCAN+rVV10 could have missed a gap that needs such a distortion, or an order of the orbitals or charges."]}, "run_times": {"this_property": ["HSE06 single point with band energies, 2 runs (3 atoms, 320 k-points, bands at 5 k-points, spin-polarised): 67 s to 1.7 min each on 16 vCPUs (AMD EPYC).", "PBEsol+U single point, 2 runs (3 atoms, 75 k-points, spin-polarised): 5 to 6 s each on 4 vCPUs (AMD EPYC).", "PBEsol+U search for the lowest filling of the orbitals (3 atoms, 75 k-points, spin-polarised, light settings): 3 s on 4 vCPUs (AMD EPYC).", "Together these used 46 vCPU-minutes."]}}